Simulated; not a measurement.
{"formula": "ZnGa2Se2S2", "space_group": "P1", "property": "infrared spectrum", "method": {"name": "r²SCAN, from the harmonic vibrations at Γ and the Born charges", "program": "dft", "known_error": "In our tests of r²SCAN on 200 measured infrared and Raman lines of 41 crystals, half of the frequencies were within 1.6% and nine in ten within 7%, soft ones worst, but no intensity was compared with a measurement."}, "notes": ["By symmetry, the optical modes are 18A, seen in both Raman and infrared spectra.", "Only a few kinds of bond are examined in naming a mode's motion, so it may also stretch others.", "The lines are at their harmonic, transverse frequencies. Stability away from Γ wasn't calculated. Intensities are areas, averaged over directions and for a mole of the formula as it's written. A relative one has the largest as 100. Only the main shares of the kinetic energy are given.", "The remaining notes are on the crystal's structure and ground state.", "The gap in r²SCAN is typically 20 to 30% too narrow, by our tests."], "caution": "Some of these results are doubtful; see the notes after them.", "values": {"infrared_active_lines": 18, "strongest_line_cm-1": 313, "its_intensity_km_per_mol": 339, "total_intensity_km_per_mol": 1838, "highest_polar_longitudinal_frequency_cm-1": 378, "lines": [{"frequency_cm-1": 92, "symmetry": "A", "relative_intensity": 3, "raman_active": true, "kinetic_energy": "Se 42%, Zn 28%, Ga 21%"}, {"frequency_cm-1": 94, "symmetry": "A", "relative_intensity": 3, "raman_active": true, "kinetic_energy": "Se 39%, Zn 28%, Ga 22%"}, {"frequency_cm-1": 102, "symmetry": "A", "relative_intensity": 0, "raman_active": true, "kinetic_energy": "Zn 49%, Ga 29%"}, {"frequency_cm-1": 120, "symmetry": "A", "relative_intensity": 0, "raman_active": true, "kinetic_energy": "Ga 45%, Se 36%"}, {"frequency_cm-1": 121, "symmetry": "A", "relative_intensity": 0, "raman_active": true, "kinetic_energy": "Ga 52%, Se 26%"}, {"frequency_cm-1": 154, "symmetry": "A", "relative_intensity": 26, "raman_active": true, "kinetic_energy": "Ga 50%, S 33%"}, {"frequency_cm-1": 178, "symmetry": "A", "relative_intensity": 3, "raman_active": true, "kinetic_energy": "Se 46%, S 31%, Zn 15%"}, {"frequency_cm-1": 205, "symmetry": "A", "relative_intensity": 24, "raman_active": true, "kinetic_energy": "Se 58%, Zn 19%, S 17%"}, {"frequency_cm-1": 208, "symmetry": "A", "relative_intensity": 31, "raman_active": true, "kinetic_energy": "Se 45%, Zn 44%"}, {"frequency_cm-1": 229, "symmetry": "A", "relative_intensity": 10, "raman_active": true, "kinetic_energy": "Se 64%, Ga 27%"}, {"frequency_cm-1": 240, "symmetry": "A", "relative_intensity": 65, "raman_active": true, "kinetic_energy": "Se 50%, Ga 47%"}, {"frequency_cm-1": 251, "symmetry": "A", "relative_intensity": 35, "raman_active": true, "kinetic_energy": "Ga 56%, Se 39%"}, {"frequency_cm-1": 252, "symmetry": "A", "relative_intensity": 11, "raman_active": true, "kinetic_energy": "S 44%, Ga 32%"}, {"frequency_cm-1": 263, "symmetry": "A", "relative_intensity": 35, "raman_active": true, "kinetic_energy": "S 46%, Ga 28%, Zn 25%", "motion": "stretches Zn–S"}, {"frequency_cm-1": 313, "symmetry": "A", "relative_intensity": 100, "raman_active": true, "kinetic_energy": "S 77%, Ga 21%", "motion": "stretches Ga–S and Zn–S"}, {"frequency_cm-1": 330, "symmetry": "A", "relative_intensity": 81, "raman_active": true, "kinetic_energy": "S 75%, Ga 22%", "motion": "stretches Ga–S"}, {"frequency_cm-1": 342, "symmetry": "A", "relative_intensity": 84, "raman_active": true, "kinetic_energy": "S 82%, Ga 18%", "motion": "stretches Ga–S"}, {"frequency_cm-1": 347, "symmetry": "A", "relative_intensity": 29, "raman_active": true, "kinetic_energy": "S 85%", "motion": "stretches Ga–S"}]}, "structure": {"cell": {"a": 5.427, "b": 5.458, "c": 6.532, "alpha": 113.81, "beta": 114.32, "gamma": 90.05}, "sites": [["Zn", "1a", 0, 0, 0], ["Ga", "1a", 0.2604, 0.7597, 0.4988], ["Ga", "1a", 0.4989, 0.518, 0.9976], ["Se", "1a", 0.1065, 0.1421, 0.7287], ["Se", "1a", 0.8692, 0.3859, 0.269], ["S", "1a", 0.3841, 0.8827, 0.2522], ["S", "1a", 0.6221, 0.63, 0.745]], "relaxed_in": "r²SCAN", "starting_structure": "a calculated one from the Open Quantum Materials Database"}, "ground_state": {"method": "r²SCAN", "program": "dft", "energy_above_hull_meV_per_atom": 5, "magnetic_order": "none"}, "notes_on_the_results": {"notes": ["The second strongest line, at 342 cm⁻¹, is 84% as strong as the strongest, so a small error could make them change places.", "The Born charges, as means over directions and each element's atoms, are 2.05 for Zn, 2.65 for Ga, −1.65 for Se and −2.02 for S. A line's dipole needn't follow from the mean Born charges, since their principal values run from −2.22 to −0.81 for Se and from −2.65 to −1.15 for S."]}, "run_times": {"this_property": ["r²SCAN DFPT Γ-point phonons, permittivity and Born charges with their ground state (7 atoms, 100 k-points, further k-points of its own for the field's response): 67 s on 16 vCPUs (AMD EPYC)."]}}